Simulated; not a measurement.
{"formula": "KNaFe2Cl8", "space_group": "C2/m", "property": "magnetic ground state among collinear orders", "method": {"name": "r²SCAN+U+rVV10 (U = 2.5 eV on Fe)", "program": "dft", "known_error": "On oxides and halides with a U in our tests, it told rightly whether a magnet has a net moment or is an antiferromagnet in 158 of 184, missed measured ordered moments by 0.3 μB on average, and gave an order to 10 of 11 that really have none. Its competing phases and elements may have used any of our builds. Put on one zero, their energies agreed within 0.13 meV per atom in nine of ten, but about one magnetic run in fifty ended in another state."}, "notes": ["The moments are spins alone, and a site's is that within a sphere whose radius is about 0.4 of its atom's shortest bond.", "A label such as Cl1 counts that element's sites, in the structure's order.", "In our tests on five chlorides and bromides, the gap in r²SCAN with a U was up to 1.5 eV too narrow."], "caution": "Some of these results are doubtful; see the notes after them.", "values": {"magnetic_order": "antiferromagnetic", "kind_of_order_is_decided_in_this_method": true, "net_moment_μB_per_formula_unit": 0.0, "site_moments_μB": {"Fe": [3.9, -3.9], "Cl1": [0.15, -0.15], "Cl2": [0.15, -0.15], "Cl3": [0.13, -0.13]}, "list_of_orders": [{"order": "the ground state's order (spins opposed in all of the Fe–Fe pairs at 4.85 Å, none at 5.18 Å and half at 6.11 Å)", "energy_meV_per_magnetic_atom": -2.0}, {"order": "spins opposed in all of the Fe–Fe pairs at 4.85 Å, all at 5.18 Å and half at 6.11 Å", "energy_meV_per_magnetic_atom": -1.7}, {"order": "spins opposed in none of the Fe–Fe pairs at 4.85 Å, none at 5.18 Å and half at 6.11 Å", "energy_meV_per_magnetic_atom": -1.6}, {"order": "spins opposed in none of the Fe–Fe pairs at 4.85 Å, all at 5.18 Å and half at 6.11 Å", "energy_meV_per_magnetic_atom": -1.3}, {"order": "parallel spins", "energy_meV_per_magnetic_atom": 0}]}, "structure": {"cell": {"a": 10.184, "b": 7.331, "c": 9.183, "beta": 96.62}, "sites": [["K", "2a", 0, 0, 0], ["Na", "2c", 0, 0, 0.5], ["Fe", "4i", 0.4003, 0, 0.7275], ["Cl", "4i", 0.2692, 0, 0.5205], ["Cl", "4i", 0.3068, 0, 0.9319], ["Cl", "8j", -0.027, 0.2523, 0.271]], "relaxed_in": "r²SCAN+U+rVV10 (U = 2.5 eV on Fe)", "starting_structure": "a calculated one from the Alexandria database"}, "ground_state": {"method": "r²SCAN+U+rVV10", "program": "dft", "energy_above_hull_meV_per_atom": 25}, "notes_on_the_results": {"notes": ["By their coarse meshes of k-points, the list's energies can be several meV off.", "Spins are opposed in all of the Fe–Fe pairs at 4.85 Å and in none at 5.18 Å. The spins form (1 1 −1) layers 1.8 to 3.4 Å apart, two up and two down.", "This is the lowest state found from 18 collinear starts. The list's distances and energies, per Fe, are from rougher runs with fewer k-points, on the structure relaxed from parallel spins. With the full k-points, and relaxed only where that promised a gain, this state lies 2.0 meV per Fe below parallel spins. Relaxing this order promised next to no gain, so its structure is the one to which the parallel start relaxed. The list leaves out further states, from −0.7 up."]}}